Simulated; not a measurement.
{"formula": "Y2HfS5", "space_group": "Pnma", "property": "phonon spectrum", "method": {"name": "harmonic phonons by finite displacements in r²SCAN", "program": "The DFT code for the forces and phonopy 4.13 for the interpolation, with our own scripts for the force constants and sums", "known_error": "In our tests of r²SCAN on insulators without moments, the highest optical frequency at Γ, without any longitudinal shift, was typically 1.3% from the measured one (91 crystals) and the entropy at 298 K 1.2% (62), with nine in ten within about 6 and 4%, but one soft polar mode was 30% too low."}, "notes": ["The force constants are from frozen waves at 8 distinct wavevectors, on a superlattice that is at least 14 Å across.", "The LO–TO splitting is from Born charges and ε∞ found by perturbation theory with r²SCAN.", "The optical frequencies at Γ are without the shift of the longitudinal modes.", "The sums over the modes are given whether or not the crystal survives to each temperature, and leave out anharmonicity and thermal expansion.", "An instability between the calculated wavevectors could be missed, as could a weak one to a uniform strain.", "The Debye temperature is that of a Debye spectrum with the same mean frequency, and can lie far from the usual one, which rests on the sound waves.", "The dispersion's lines are in the reciprocal axes of the conventional cell, and run from Γ up to the wave that doubles the primitive cell. A point with * is interpolated, which is least sure for the lowest branches, and can make a real mode imaginary. At ζ = 0 the longitudinal modes have their shift for that direction. Only the lowest and the highest modes are listed, and … stands for the rest.", "Wavevectors q are in the reciprocal axes of the conventional cell.", "The values leave out spin–orbit coupling.", "The remaining notes are on the crystal's structure and ground state.", "The gap in r²SCAN is typically 20 to 30% too narrow, by our tests."], "values": {"has_imaginary_modes": false, "highest_frequency_cm-1": 367, "optical_frequencies_at_gamma_cm-1": [70, 75, 79, 82, 85, 86, 89, 89, 89, 92, 95, 103, 107, 107, 110, 114, 115, 121, 122, 125, 126, 128, 133, 134, 144, 144, 157, 158, 160, 162, 165, 168, 175, 179, 181, 186, 186, 191, 197, 199, 204, 204, 207, 210, 211, 212, 212, 214, 214, 217, 219, 224, 224, 226, 227, 227, 233, 240, 242, 244, 246, 248, 252, 254, 256, 263, 265, 267, 273, 274, 279, 282, 289, 290, 296, 301, 305, 306, 306, 309, 314, 315, 316, 325, 325, 327, 337, 338, 341, 350, 357, 358, 365], "highest_longitudinal_frequency_at_gamma_cm-1": 367, "frequencies_at_zone_boundary_cm-1": {"q = (1/2, 0, 0)": [42, 42, 43, 43, 69, 69, 85, 85, 90, 90, 92, 92, 97, 97, 99, 99, 111, 111, 113, 113, 117, 117, 118, 118, 128, 128, 150, 150, 153, 153, 154, 154, 165, 165, 168, 168, 185, 185, 189, 189, 194, 194, 204, 204, 204, 204, 212, 212, 212, 212, 215, 215, 221, 221, 221, 221, 226, 226, 238, 238, 239, 239, 249, 249, 254, 254, 255, 255, 263, 263, 278, 278, 281, 281, 286, 286, 295, 295, 305, 305, 307, 307, 315, 315, 322, 322, 326, 326, 333, 333, 339, 339, 353, 353, 362, 362], "q = (0, 1/2, 0)": [61, 61, 65, 65, 79, 79, 81, 81, 87, 87, 94, 94, 103, 103, 104, 104, 114, 114, 126, 126, 128, 128, 131, 131, 138, 138, 140, 140, 143, 143, 151, 151, 161, 161, 163, 163, 175, 175, 180, 180, 186, 186, 190, 190, 208, 208, 211, 211, 214, 214, 216, 216, 224, 224, 227, 227, 228, 228, 239, 239, 241, 241, 243, 243, 251, 251, 260, 260, 270, 270, 272, 272, 282, 282, 284, 284, 287, 287, 295, 295, 313, 313, 319, 319, 323, 323, 331, 331, 335, 335, 345, 345, 356, 356, 357, 357], "q = (1/2, 1/2, 0)": [62, 62, 62, 62, 73, 73, 73, 73, 98, 98, 98, 98, 108, 108, 108, 108, 114, 114, 114, 114, 131, 131, 131, 131, 137, 137, 137, 137, 148, 148, 148, 148, 162, 162, 162, 162, 177, 177, 177, 177, 189, 189, 189, 189, 211, 211, 211, 211, 213, 213, 213, 213, 227, 227, 227, 227, 231, 231, 231, 231, 243, 243, 243, 243, 254, 254, 254, 254, 271, 271, 271, 271, 284, 284, 284, 284, 291, 291, 291, 291, 315, 315, 315, 315, 327, 327, 327, 327, 341, 341, 341, 341, 356, 356, 356, 356], "q = (0, 0, 1/2)": [64, 64, 64, 64, 79, 79, 85, 85, 91, 91, 92, 92, 98, 98, 100, 100, 101, 101, 107, 107, 112, 112, 117, 117, 130, 130, 149, 149, 152, 152, 160, 160, 169, 169, 173, 173, 181, 181, 183, 183, 190, 190, 196, 196, 203, 203, 206, 206, 208, 208, 211, 211, 223, 223, 224, 224, 230, 230, 236, 236, 240, 240, 245, 245, 252, 252, 258, 258, 260, 260, 271, 271, 282, 282, 297, 297, 301, 301, 305, 305, 307, 307, 317, 317, 317, 317, 323, 323, 329, 329, 341, 341, 355, 355, 364, 364], "q = (1/2, 0, 1/2)": [66, 66, 73, 73, 79, 79, 81, 81, 91, 91, 92, 92, 96, 96, 98, 98, 103, 103, 109, 109, 110, 110, 117, 117, 132, 132, 146, 146, 147, 147, 161, 161, 172, 172, 175, 175, 175, 175, 182, 182, 192, 192, 198, 198, 204, 204, 206, 206, 207, 207, 207, 207, 224, 224, 229, 229, 230, 230, 230, 230, 244, 244, 248, 248, 249, 249, 252, 252, 263, 263, 270, 270, 285, 285, 298, 298, 300, 300, 305, 305, 311, 311, 314, 314, 316, 316, 323, 323, 331, 331, 337, 337, 356, 356, 364, 364], "q = (0, 1/2, 1/2)": [74, 74, 78, 78, 83, 83, 88, 88, 92, 92, 96, 96, 99, 99, 104, 104, 104, 104, 109, 109, 123, 123, 123, 123, 139, 139, 148, 148, 154, 154, 154, 154, 164, 164, 166, 166, 173, 173, 182, 182, 192, 192, 192, 192, 199, 199, 202, 202, 218, 218, 220, 220, 221, 221, 226, 226, 226, 226, 228, 228, 239, 239, 242, 242, 250, 250, 257, 257, 267, 267, 271, 271, 277, 277, 286, 286, 297, 297, 302, 302, 307, 307, 312, 312, 326, 326, 326, 326, 341, 341, 344, 344, 354, 354, 357, 357], "q = (1/2, 1/2, 1/2)": [79, 79, 79, 79, 88, 88, 88, 88, 92, 92, 92, 92, 96, 96, 96, 96, 103, 103, 103, 103, 131, 131, 131, 131, 144, 144, 144, 144, 151, 151, 151, 151, 164, 164, 164, 164, 180, 180, 180, 180, 190, 190, 190, 190, 202, 202, 202, 202, 218, 218, 218, 218, 224, 224, 224, 224, 230, 230, 230, 230, 236, 236, 236, 236, 255, 255, 255, 255, 269, 269, 269, 269, 282, 282, 282, 282, 299, 299, 299, 299, 310, 310, 310, 310, 328, 328, 328, 328, 341, 341, 341, 341, 356, 356, 356, 356]}, "dispersion_cm-1": {"(ζ, 0, 0)": {"ζ = 0": [0, 0, 0, 70, 75, 79, 82, 85, 86, 89, 89, 89, 92, 95, 103, 107, 107, "…", 341, 350, 357, 358, 365], "ζ = 1/4*": [22, 23, 36, 59, 64, 81, 85, 87, 87, 90, 91, 93, 94, 94, 103, "…", 341, 351, 356, 360, 364], "ζ = 1/2": [42, 42, 43, 43, 69, 69, 85, 85, 90, 90, 92, 92, 97, 97, 99, 99, 111, 111, 113, 113, 117, 117, 118, 118, 128, 128, 150, 150, 153, 153, "…", 326, 326, 333, 333, 339, 339, 353, 353, 362, 362]}, "(0, ζ, 0)": {"ζ = 0": [0, 0, 0, 70, 75, 79, 82, 85, 86, 89, 89, 89, 92, 95, 103, 107, 107, "…", 346, 350, 357, 358, 365], "ζ = 1/4*": [32, 34, 59, 73, 80, 80, 81, 85, 85, 86, 88, 91, 97, 101, 101, 105, "…", 345, 348, 356, 358, 364], "ζ = 1/2": [61, 61, 65, 65, 79, 79, 81, 81, 87, 87, 94, 94, 103, 103, 104, 104, 114, 114, 126, 126, 128, 128, 131, 131, 138, 138, 141, 141, 143, 143, "…", 331, 331, 335, 335, 345, 345, 356, 356, 357, 357]}, "(0, 0, ζ)": {"ζ = 0": [0, 0, 0, 70, 75, 79, 82, 85, 86, 89, 89, 90, 92, 95, 103, 107, 107, "…", 347, 350, 357, 358, 367], "ζ = 1/4*": [35, 36, 60, 70, 76, 77, 82, 83, 85, 89, 90, 90, 96, 96, 101, "…", 345, 350, 358, 361, 366], "ζ = 1/2": [64, 64, 64, 64, 79, 79, 85, 85, 91, 91, 92, 92, 98, 98, 100, 100, 101, 101, 107, 107, 112, 112, 117, 117, 130, 130, 149, 149, 152, 152, "…", 323, 323, 329, 329, 341, 341, 355, 355, 364, 364]}}, "density_of_states": {"bin_width_cm-1": 20, "percent_of_modes": [0, 0, 1, 4, 10, 8, 5, 6, 6, 7, 9, 9, 7, 5, 6, 6, 6, 4, 1]}, "mean_frequency_cm-1": 206, "mean_frequency_by_element_cm-1": {"Y": 140, "Hf": 120, "S": 250}, "debye_temperature_of_the_mean_frequency_K": 396, "widest_gap_cm-1": 0, "zero_point_energy_meV_per_atom": 38.4, "vibrational_free_energy_meV_per_atom": {"50 K": 38, "100 K": 35, "200 K": 20, "298 K": -5, "600 K": -124, "1000 K": -340}, "vibrational_entropy_J_per_K_mol_atoms": {"50 K": 2.2, "100 K": 8.3, "200 K": 20.2, "298 K": 28.8, "600 K": 45.4, "1000 K": 58.0}, "isochoric_heat_capacity_J_per_K_mol_atoms": {"50 K": 5.0, "100 K": 13.1, "200 K": 20.5, "298 K": 22.7, "600 K": 24.4, "1000 K": 24.7}, "isochoric_specific_heat_at_298_K_J_per_g_K": 0.352, "mean_on_site_force_constant_N_per_m": {"Y": 116, "Hf": 200, "S": 127}, "rms_displacement_along_one_axis_at_298_K_Å": {"Y": 0.081, "Hf": 0.072, "S": 0.08}, "rms_displacement_along_one_axis_at_0_K_Å": {"Y": 0.039, "Hf": 0.031, "S": 0.049}, "rms_displacement_by_axis_at_298_K_Å": {"Y": {"a": 0.084, "b": 0.077, "c": 0.081}, "Hf": {"a": 0.074, "b": 0.07, "c": 0.071}, "S": {"a": 0.083, "b": 0.08, "c": 0.078}}}, "structure": {"cell": {"a": 11.546, "b": 7.736, "c": 7.257}, "sites": [["Y", "8d", 0.1788, 0.0026, 0.0217], ["Hf", "4c", 0.4946, 0.25, 0.0749], ["S", "4c", 0.2069, 0.25, 0.3109], ["S", "4c", 0.3192, 0.25, 0.8326], ["S", "4c", 0.4965, 0.25, 0.4466], ["S", "8d", 0.0933, 0.0357, 0.6602]], "relaxed_in": "r²SCAN", "starting_structure": "a measured one from the Crystallography Open Database"}, "ground_state": {"method": "r²SCAN", "program": "dft", "energy_above_hull_meV_per_atom": 12, "magnetic_order": "none"}, "notes_on_the_results": {"notes": ["The zone's boundary is listed only where a wave doubles the cell. The softest mode there has 40% of its kinetic energy on Hf, 33% on Y and 27% on S, and moves the atoms mostly along b. Hf moves furthest.", "The spectrum has no gap wider than 6 cm⁻¹."]}, "run_times": {"this_property": ["r²SCAN single point, 120 runs: from 26 s (32 atoms, 64 k-points) to 1.9 min (64 atoms, 32 k-points) on 16 vCPUs, summing to 2.4 h.", "r²SCAN DFPT permittivity and Born charges with their ground state (32 atoms, 24 k-points, further k-points of its own for the field's response): 2.1 min on 16 vCPUs (AMD EPYC).", "phonopy, phonon spectrum and thermal properties from given force constants (32 atoms): 12 s on 4 vCPUs (Intel Xeon).", "phonopy, phonon density of states from given force constants (32 atoms): 2 s on 4 vCPUs (Intel Xeon).", "phonopy, phonon dispersion from given force constants (32 atoms): 2 s on 4 vCPUs (Intel Xeon).", "Together these used 39 vCPU-hours."]}}